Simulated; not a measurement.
{"formula": "Ba6Mg2In", "space_group": "Fmmm", "property": "Bader charges", "method": {"name": "r²SCAN, with Bader's analysis of the density", "program": "our DFT code", "known_error": "In our tests on over 100 crystals, our DFT code's and VASP's mean charges of an element differed by 0.01 e in the median, and by about 0.3 e at most, in perchlorates, where our DFT code's match a calculation with all the electrons."}, "notes": ["A Bader charge is not an oxidation state: in a salt it's usually smaller, and in an alloy it also counts how the atoms share the space.", "Our own script averages the atoms' charges, and gives any maximum of the density on a bond between two like atoms of a non-metal or metalloid to those atoms."], "caution": "Some of these results are doubtful; see the notes after them.", "values": {"mean_charges_e": null}, "structure": {"cell": {"a": 6.171, "b": 15.628, "c": 18.508}, "sites": [["Ba", "8h", 0, 0.3718, 0], ["Ba", "16m", 0, 0.1338, 0.1619], ["Mg", "8i", 0, 0, 0.3265], ["In", "4a", 0, 0, 0]], "relaxed_in": "r²SCAN", "starting_structure": "a calculated one from the Alexandria database"}, "ground_state": {"method": "r²SCAN", "program": "our DFT code", "energy_above_hull_meV_per_atom": 15, "magnetic_order": "ferromagnetic", "kind_of_order_is_decided_in_this_method": false}, "notes_on_the_results": {"notes": ["A run for this analysis departs from the ground state's: a moment differs by 0.19 μB. So one of the two isn't converged, or they are in different states. For that reason its figures, which follow, don't count as the crystal's values.", "Bader charges, in e, as each element's mean: Ba +0.75, Mg −1.28 and In −1.92.", "The atoms' regions have mean volumes, in Å³, of: Ba 45.4, Mg 56.1 and In 61.6.", "The remaining notes are on the crystal's structure and ground state.", "The magnetic order is undecided, since no order with opposed spins was tried. DFT often gives a metal weak moments that the real one lacks, so this one's may not be real."]}, "run_times": {"this_property": ["Our DFT code, r²SCAN single point with Bader charges, 2 runs (9 atoms, 192 k-points, spin-polarised): 67 to 80 s each on 16 vCPUs (AMD EPYC)."]}}